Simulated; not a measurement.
{"formula": "LiThF5", "space_group": "I4_1/a", "property": "effective masses", "method": {"name": "r²SCAN without spin–orbit coupling or phonons, as the bare bands' conductivity masses, averaged over each edge's carriers at 300 K", "program": "The DFT code and BoltzTraP2 26.3.1"}, "notes": ["A carrier's mass is the harmonic mean over directions.", "The distance to the next band is the least at one k-point, among the states within 0.1 eV of the edge.", "A density-of-states mass gives the effective density of states at 300 K, and can lie under the conductivity mass where a band isn't parabolic.", "Values are capped at 50 mₑ. A heavier mass is only rough, and the interpolation's noise can make it far too light.", "In reality an actinide's 5f bands are much changed by spin–orbit coupling and by correlation, which are left out, so the figures for any edge that is made of them are only a rough guide.", "Coordinates of k are in the reciprocal axes of the conventional cell.", "The remaining notes are on the crystal's structure and ground state.", "The gap of a halide in r²SCAN is typically 25 to 35% too narrow, by our tests.", "With spin–orbit coupling a gap in r²SCAN is usually too narrow, so it needn't be nearer the real one than the gap without."], "caution": "Some of these results are doubtful; see the notes after them.", "structure": {"origin_choice": 2, "cell": {"a": 15.12, "c": 6.59}, "sites": [["Li", "16f", 0.0593, 0.1704, 0.274], ["Th", "16f", 0.0605, 0.0564, 0.75], ["F", "16f", 0.0377, 0.0533, 0.3755], ["F", "16f", 0.0498, 0.1731, 0.9822], ["F", "16f", 0.0657, 0.3564, 0.6747], ["F", "16f", 0.0691, 0.4535, 0.9925], ["F", "16f", 0.1572, 0.4524, 0.3846]], "relaxed_in": "r²SCAN", "starting_structure": "a calculated one from the Materials Project"}, "values": {"electron_mass_mₑ": "over 50", "electron_masses_by_direction_mₑ": {"in the ab plane": "over 50", "along c": 38}, "electron_density_of_states_mass_mₑ": 24, "effective_density_of_conduction_states_at_300_K_per_cm3": 3e+21, "conduction_bottom_at": "Γ", "distance_to_the_next_conduction_band_eV": 0.0, "hole_mass_mₑ": 6.3, "hole_masses_by_direction_mₑ": {"in the ab plane": 6.7, "along c": 5.6}, "hole_density_of_states_mass_mₑ": 6.7, "effective_density_of_valence_states_at_300_K_per_cm3": 4.3e+20, "valence_top_at": "near k = (1, 0, 0.34)", "distance_to_the_next_valence_band_eV": 0.0}, "ground_state": {"method": "r²SCAN", "program": "dft", "energy_above_hull_meV_per_atom": 0, "magnetic_order": "none"}, "notes_on_the_results": {"notes": ["Electrons, whose edge lies at Γ: 95 mₑ in the ab plane and 37.9 along c, with a harmonic mean of 63. Their density-of-states mass, with all bands and valleys, is 24.4 mₑ. At the edge's own wavevector, the next band lies 0.05 eV higher. Among the states within 0.1 eV of the edge, that vertical distance falls to zero.", "HSE06 puts the conduction bottom near k = (1, 0, 0.33), so the electrons' masses may differ from these.", "With spin–orbit coupling the conduction bottom is at a point near k = (0.04, 0, 0.46), so the electrons' masses may differ from these.", "With spin–orbit coupling the valence top is at Γ, so the holes' masses may differ from these.", "The remaining notes are on the crystal's structure and ground state.", "The ground state's band edges weren't searched for again with spin–orbit coupling, so its gap with that may be too wide."], "on_the_method": {"known_error": "We have no test on bands as narrow as its electrons' and holes', whose masses depend strongly on the functional, and whose real carriers often hop as small polarons."}}, "run_times": {"this_property": ["r²SCAN single point with band energies, 8 runs (56 atoms, 24 k-points): from 8 s (bands at 1 k-point) to 2.5 min (bands at 160 k-points) on 16 vCPUs, summing to 10 min.", "BoltzTraP2, band interpolation and Boltzmann transport (56 atoms, 68 bands, 131 irreducible k-points): 25 s on 4 vCPUs (Intel Xeon).", "Together these used 2.8 vCPU-hours."]}}